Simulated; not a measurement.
{"formula": "CrSnO4", "space_group": "C2/m", "property": "phonon spectrum", "method": {"name": "harmonic phonons by finite displacements in r²SCAN+U", "program": "The DFT code for the forces and phonopy 4.13 for the dynamical matrices, with our own scripts for the force constants, their interpolation and the sums", "known_error": "In our tests of r²SCAN on magnetic insulators, mostly with a U, the highest optical frequency at Γ, without any longitudinal shift, was typically 1% from the measured one and at worst 35% (17 crystals), and the entropy, which lacks the spins' part, up to 22% too low (4). Those tests had phonopy's usual interpolation, and not this one, which hasn't been tested against measurement. It's least sure for the softest sound waves, which it can make too stiff or too soft, and so for the displacements, above all in layers, chains or molecules."}, "notes": ["The force constants are from frozen waves at 9 distinct wavevectors, on a superlattice that is at least 10 Å across.", "The sums over the modes are given whether or not the crystal survives to each temperature, and leave out anharmonicity, thermal expansion and the spins' part.", "An instability between the calculated wavevectors could be missed, as could a weak one to a uniform strain.", "The Debye temperature is that of a Debye spectrum with the same mean frequency, and can lie far from the usual one, which rests on the sound waves.", "Wavevectors q are in the reciprocal axes of the conventional cell.", "The values leave out spin–orbit coupling.", "The remaining notes are on the crystal's structure and ground state.", "r²SCAN+U can choose the wrong magnetic order, or give one to a crystal that really has none.", "With a U, an order of the d orbitals can distort a crystal far more than it really does."], "caution": "Some of these results are doubtful; see the notes after them.", "values": {"has_imaginary_modes": false, "highest_frequency_cm-1": 793, "optical_frequencies_at_gamma_cm-1": [128, 174, 235, 285, 342, 382, 407, 413, 451, 518, 561, 574, 592, 608, 779], "frequencies_at_zone_boundary_cm-1": {"q = (1, 0, 0)": [88, 95, 113, 176, 251, 267, 270, 332, 346, 431, 465, 466, 518, 550, 565, 622, 726, 759], "q = (1, 0, 1/2)": [103, 169, 171, 249, 251, 274, 320, 322, 324, 423, 458, 481, 512, 540, 545, 626, 697, 722], "q = (1/2, 1/2, 1/2)": [119, 142, 204, 224, 261, 262, 321, 325, 367, 419, 467, 470, 486, 614, 615, 656, 656, 695], "q = (1/2, 1/2, 0)": [121, 149, 162, 192, 202, 233, 252, 322, 391, 406, 430, 454, 530, 567, 578, 600, 750, 782], "q = (0, 0, 1/2)": [129, 157, 242, 276, 278, 288, 320, 340, 341, 383, 445, 499, 514, 580, 610, 611, 686, 701]}, "dispersion_cm-1": {"(ζ, 0, 0)": {"ζ = 0": [0, 0, 0, 128, 174, 235, 285, 342, 382, 407, 413, 451, 518, 561, 574, 592, 608, 779], "ζ = 1/4*": [39, 46, 105, 148, 179, 253, 291, 328, 370, 413, 429, 450, 518, 563, 568, 587, 642, 785], "ζ = 1/2*": [71, 82, 173, 184, 188, 250, 296, 323, 352, 424, 451, 452, 518, 565, 572, 588, 686, 788], "ζ = 3/4*": [89, 102, 139, 179, 227, 260, 286, 337, 338, 428, 460, 464, 518, 560, 568, 606, 717, 772], "ζ = 1": [88, 95, 113, 176, 251, 267, 270, 332, 346, 431, 465, 466, 518, 550, 565, 622, 726, 759]}, "(0, ζ, 0)": {"ζ = 0": [0, 0, 0, 128, 174, 235, 285, 342, 382, 407, 413, 451, 518, 561, 574, 592, 608, 779], "ζ = 1/4*": [40, 62, 109, 150, 171, 245, 285, 341, 394, 405, 418, 452, 524, 572, 572, 611, 617, 786], "ζ = 1/2*": [72, 111, 156, 192, 196, 238, 259, 338, 395, 426, 428, 456, 530, 566, 572, 618, 689, 781], "ζ = 3/4*": [87, 120, 148, 164, 238, 255, 260, 333, 369, 431, 452, 465, 524, 560, 564, 622, 730, 759], "ζ = 1": [88, 95, 113, 176, 251, 267, 270, 332, 346, 431, 465, 466, 518, 550, 565, 622, 726, 759]}, "(0, 0, ζ)": {"ζ = 0": [0, 0, 0, 128, 174, 235, 285, 342, 382, 407, 413, 451, 518, 561, 574, 592, 608, 779], "ζ = 1/8*": [52, 65, 121, 148, 213, 247, 280, 334, 375, 407, 444, 458, 533, 559, 573, 599, 608, 769], "ζ = 1/4*": [102, 115, 195, 223, 249, 276, 297, 315, 353, 392, 438, 509, 539, 574, 583, 595, 634, 746], "ζ = 3/8*": [130, 140, 246, 253, 286, 290, 294, 329, 360, 369, 435, 509, 523, 582, 601, 608, 666, 720], "ζ = 1/2": [129, 157, 242, 276, 278, 288, 320, 340, 341, 383, 445, 499, 514, 580, 610, 611, 686, 701]}}, "density_of_states": {"bin_width_cm-1": 40, "percent_of_modes": [0, 1, 4, 8, 5, 7, 9, 7, 8, 5, 5, 6, 5, 6, 7, 7, 3, 4, 3, 2]}, "mean_frequency_cm-1": 399, "mean_frequency_by_element_cm-1": {"Cr": 316, "Sn": 209, "O": 467}, "debye_temperature_of_the_mean_frequency_K": 765, "widest_gap_cm-1": 0, "zero_point_energy_meV_per_atom": 74.2, "vibrational_free_energy_meV_per_atom": {"50 K": 74, "100 K": 73, "200 K": 67, "298 K": 54, "600 K": -21, "1000 K": -174}, "vibrational_entropy_J_per_K_mol_atoms": {"50 K": 0.6, "100 K": 2.9, "200 K": 9.6, "298 K": 16.0, "600 K": 30.5, "1000 K": 42.6}, "isochoric_heat_capacity_J_per_K_mol_atoms": {"50 K": 1.6, "100 K": 5.9, "200 K": 13.7, "298 K": 18.1, "600 K": 22.8, "1000 K": 24.1}, "isochoric_specific_heat_at_298_K_J_per_g_K": 0.464, "mean_on_site_force_constant_N_per_m": {"Cr": 353, "Sn": 414, "O": 234}, "rms_displacement_along_one_axis_at_298_K_Å": {"Cr": 0.055, "Sn": 0.054, "O": 0.071}, "rms_displacement_along_one_axis_at_0_K_Å": {"Cr": 0.035, "Sn": 0.03, "O": 0.053}, "rms_displacement_by_axis_at_298_K_Å": {"Cr": {"a": 0.056, "b": 0.055, "c": 0.053}, "Sn": {"a": 0.058, "b": 0.058, "c": 0.046}, "O": {"a": 0.078, "b": 0.07, "c": 0.062}}}, "structure": {"cell": {"a": 6.552, "b": 6.492, "c": 3.063, "beta": 91.56}, "sites": [["Cr", "2a", 0, 0, 0], ["Sn", "2d", 0, 0.5, 0.5], ["O", "4g", 0, 0.2942, 0], ["O", "4i", 0.1825, 0, 0.4882]], "relaxed_in": "r²SCAN+U (U = 1 eV on Cr)", "starting_structure": "a calculated one, made by putting other elements into a structure from the Materials Project or the Crystallography Open Database and relaxing it with the learned potential PET-OMat"}, "ground_state": {"method": "r²SCAN+U", "program": "dft", "energy_above_hull_meV_per_atom": 80, "magnetic_order": "ferromagnetic"}, "notes_on_the_results": {"notes": ["For the interpolation, each force constant is shared among its pair's periodic images, with weights that fall as the seventh power of their distance, and the shares are then adjusted to meet Born and Huang's conditions of rotational invariance and zero stress. That leaves the modes at the superlattice's own wavevectors as they were calculated.", "No Born charges could be had, so the LO–TO splitting is left out near Γ, and the top of each band of modes may be too low. So may the highest frequency, and any gap between the bands may be too wide or not be real.", "The zone's boundary is listed only where a wave doubles the cell. The softest mode there has 67% of its kinetic energy on Sn and 24% on Cr, and moves the atoms mostly along a. Sn moves furthest.", "The spectrum has no gap wider than 6 cm⁻¹.", "The forces are those of its calculated ferromagnetic order at 0 K.", "Its d or f orbitals are ordered, and how its modes split depends on which of their states the search found.", "The dispersion's lines are in the reciprocal axes of the conventional cell, and run from Γ up to the wave that doubles the primitive cell. A point with * is interpolated, which is least sure for the lowest branches, and can make a real mode imaginary, or an imaginary one real. Without the LO–TO splitting, its longitudinal modes may be too low at ζ = 0, and any interpolated point is less sure.", "The remaining notes are on the crystal's structure and ground state.", "The crystal's relaxation began in space group Cmmm with 6 atoms in the primitive cell, and didn't keep that symmetry.", "Another structure of this formula, one from Alexandria in space group P2_1/c, lies 11 meV per atom below the crystal.", "In our tests on oxides of tetravalent or pentavalent Cr, so narrow a gap in r²SCAN with a U was typically a quarter of HSE06's. So it may be several times too narrow, though the only one that we could set against measurement was too wide."]}, "run_times": {"this_property": ["r²SCAN+U single point, 79 runs (spin-polarised): from 12 s (6 atoms, 960 k-points) to 94 s (24 atoms, 240 k-points) on 16 vCPUs (AMD EPYC), summing to 64 min.", "PBEsol+U single point, 11 runs (6 atoms, spin-polarised): from 6 s (72 k-points, light settings) to 20 s (576 k-points) on 4 vCPUs (AMD EPYC), summing to 1.7 min.", "PBEsol+U search for the lowest filling of the orbitals, 2 runs (6 atoms, 45 k-points, spin-polarised, light settings): 4 to 6 s each on 4 vCPUs (AMD EPYC).", "PBEsol+U relaxation (6 atoms, 300 k-points, spin-polarised, 8 steps): 28 s on 4 vCPUs (AMD EPYC).", "PBEsol+U relaxation (6 atoms, 576 k-points, spin-polarised, 6 steps): 14 s on 16 vCPUs (AMD EPYC).", "PBEsol+U single point with band energies (6 atoms, 576 k-points, bands at 495 k-points, spin-polarised): 13 s on 16 vCPUs (AMD EPYC).", "PBEsol+U single point with band energies, 2 runs (6 atoms, 576 k-points, spin-polarised): 16 s (bands at 27 k-points) and 16 s (bands at 15 k-points) on 4 vCPUs (AMD EPYC).", "phonopy, phonon spectrum and thermal properties from given force constants (6 atoms): 2 s on 4 vCPUs (AMD EPYC).", "phonopy, phonon spectrum and thermal properties from given force constants (6 atoms): 2 s on 1 vCPU (Intel Xeon).", "phonopy, phonon density of states from given force constants (6 atoms): 1 s on 1 vCPU (Intel Xeon).", "phonopy, phonon dispersion from given force constants (6 atoms): 1 s on 1 vCPU (Intel Xeon).", "Together these used 17 vCPU-hours."]}}